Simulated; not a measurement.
{"formula": "Sc5Ni3", "space_group": "P6_3/mcm", "property": "Bader charges", "method": {"name": "r²SCAN, with Bader's analysis of the density", "program": "our DFT code", "known_error": "In our tests on over 100 crystals, our DFT code's and VASP's mean charges of an element differed by 0.01 e in the median, and by about 0.3 e at most, in perchlorates, where our DFT code's match a calculation with all the electrons."}, "notes": ["A Bader charge is not an oxidation state: in a salt it's usually smaller, and in an alloy it also counts how the atoms share the space.", "Our own script averages the atoms' charges, and gives any maximum of the density on a bond between two like atoms of a non-metal or metalloid to those atoms.", "Electrons between the atoms, as in an electride, count as an atom's unless the density has a maximum there."], "values": {"mean_charges_e": {"Sc": 1.28, "Ni": -2.05}, "mean_basin_volumes_Å3": {"Sc": 13.0, "Ni": 25.3}, "electrons_outside_the_atoms_per_formula_unit": 0.28}, "structure": {"cell": {"a": 7.724, "c": 5.546}, "sites": [["Sc", "4d", "1/3", "2/3", 0], ["Sc", "6g", 0.2444, 0, 0.25], ["Ni", "6g", 0.5964, 0, 0.25]], "relaxed_in": "r²SCAN", "starting_structure": "a calculated one from the Alexandria database"}, "ground_state": {"method": "r²SCAN", "program": "our DFT code", "energy_above_hull_meV_per_atom": 58, "magnetic_order": "none"}, "notes_on_the_results": {"notes": ["The density has maxima away from the nuclei, whose 0.28 electrons per formula unit belong to no atom."]}, "run_times": {"this_property": ["Our DFT code, r²SCAN single point with Bader charges (16 atoms, 441 k-points): 92 s on 4 vCPUs (Intel Xeon)."]}}